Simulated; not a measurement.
{"series": "Guests making the same hops into vacancies of amorphous Ni₆₀Nb₄₀, in which only the guest changes", "guest": "Y", "host": "amorphous Ni₆₀Nb₄₀", "what": "One Y atom on a site of Nb or Ni, hopping into a vacancy of that site's element beside it. A real glass needn't diffuse by vacancies, which can close up, above all when it's warm.", "method": "Plane-wave PAW DFT in our DFT code, in neutral cells at the host's own lattice, with a Gaussian smearing of 0.1 eV and no vibrational terms. r²SCAN relaxed the atoms to about 0.025 eV/Å, and ran climbing-image elastic bands to 0.06, at the one k-point (¼, ¼, ¼) and without the program's default test that a top has only one unstable direction. Its energies are single points with a search for lower electronic states, on a shifted 2×2×2 mesh, with a smooth cutoff centred on 510 eV, and are extrapolated to no smearing. PBEsol and RPBE have the same structures, scaled to the host's volume in that functional, with no relaxation or search of their own, so a very low barrier can come out negative. They start from r²SCAN's state, or for a foreign guest from V to Ni afresh, with a moment on it.", "search": "The learned potential PET-MAD-S 1.6 tried 96 random vacancies, each with up to three of its nearest like atoms. 64 stayed open at both ends of a hop with a barrier, and each took its easiest such hop. r²SCAN ran 12 of them for the host's own atom, and these are among those that it confirmed. So they aren't a fair sample of all its sites, and probably favour that atom over a guest. A guest starts from that atom's band. The potential also relaxed three bowed paths for it, and r²SCAN ran the lowest that went another way, if that was about as low. Other neighbours' hops, and the vacancy's way back round the guest, weren't tried.", "definitions": "The substitution energy is that of exchanging a host atom for the guest, with both elements as reservoirs. It and the binding count from any lower state to which the host relaxed once its atom was put back (host_settled_by_eV). A vacancy's formation energy is against its own element too. The binding is positive where the guest makes the vacancy cheaper to form. The barrier is the path's top over its start. The activation over the host's own atom is the guest's barrier, less that atom's on the same hop and less the binding. An element's reference is its crystal, relaxed in each functional: hexagonal close-packed Y (μB an atom: 0.7 in r²SCAN, though the real metal is no magnet); body-centred cubic Nb; face-centred cubic Ni (μB an atom: 0.7 in r²SCAN, 0.6 in PBEsol, 0.7 in RPBE). A rate is (kT/h) exp(−barrier/kT), with that prefactor assumed, for a guest that is already at the start. It ignores the hop back, and so is no rate of diffusion. Neighbours lie within 0.45 Å of the sum of the two covalent radii. Charges and volumes are Bader's, and are null where the program warned of unstable basins at or beside the guest, and for Be, whose charges proved erratic. Moments are Hirshfeld's, and in a host that is otherwise no magnet a small one on the cell alone may be an artefact. atoms_near lists those within 3.6 Å of the guest, by their x, y and z from it in Å. band is at the one k-point, and gives each image's distance of the guest from its start in Å, and its energy in eV. Of the other bands, an unfinished one was usually stopped as too high, so its top is no saddle, and one to no well ends under 0.05 eV below its top. band's_warnings are the program's own codes. estimated_change_at_a_relaxed_volume_eV comes from the pressures and the bulk modulus, and isn't included in any value.", "lab_check": "This missed its check. In 14 cases in glasses of metals alone, changes between guests in the main method's mean activation over the host's own atom were set against those in measured activation energies of diffusion (Hahn et al., 1987; Dörner and Mehrer, 1991; Sharma et al., 1994; Faupel et al., 2003). They were off by a mean of 0.28 eV, or 99% of their measured size, and 3 of the 6 over 0.3 eV had the right sign. No barrier, binding, substitution energy or vacancy's energy was checked by itself.", "known_errors": "Sites differ, and one guest's barriers in one host scatter by a median 60% of their mean. A missed path leaves a barrier too high. Twice as many bowed paths from another seed moved 48 barriers by a mean of 0.000 eV (0.0% of their mean size). Going from the one k-point to the mesh moved 1309 barriers of voids and vacancies by a mean of 0.05 eV (5% of their mean size), and a 3×3×3 mesh then moved 16 voids' barriers by a mean of 0.02 eV (1% of their mean size). VASP's r²SCAN, on the same structures, differed from 23 barriers by a mean of 0.005 eV (0.5% of their mean size). The test of a top's order left 13 voids' barriers unchanged, 12 of them in metallic glasses. Three more, in trial cells of nitrides, gave no comparison, as the repeat found a lower start. No larger cell was tried.", "the_host": {"cells": "3 periodic cells with no surface, chosen from four or five for a low energy and no strong Bragg peak, though so small a cell can be partly ordered or demixed. Learned potentials quenched them from the melt (NEP89, under 1 GPa, at about 1, 2 and 6 K/ps). The learned PET-MAD-S 1.6 annealed each briefly and kept whichever of 580 or more local disturbances, swaps of unlike atoms among them, lowered it, and r²SCAN relaxed it to about zero stress. Such a glass can still settle further, and a deposited film can be more porous, less pure or crystalline.", "atoms_in_a_cell": {"Nb": 40, "Ni": 60}, "in_r²SCAN_without_spin": {"density_g_cm3": 8.9, "one_cell's_rough_bulk_modulus_GPa": 210, "states_at_the_Fermi_level_per_eV_and_atom": 0.9, "mean_Bader_charges_e": {"Nb": 0.94, "Ni": -0.62}}}, "over_the_hops": {"on_Nb_sites": {"substitution_energy_eV": {"count": 2, "mean": {"r²SCAN": 0.4, "PBEsol": 0.27, "RPBE": 0.25}, "r²SCAN's_range": [0.31, 0.5], "r²SCAN's_standard_error": 0.1, "methods'_agreement_beyond_0.05_eV": {"on_each_member's_sign": {"agree": 2, "disagree": 0}, "on_each_pair's_order": {"agree": 1, "disagree": 0}}}, "binding_to_the_vacancy_eV": {"count": 1, "mean": {"r²SCAN": 0.26, "PBEsol": 0.21, "RPBE": 0.22}, "methods'_agreement_beyond_0.05_eV": {"on_each_member's_sign": {"agree": 1, "disagree": 0}}}, "barrier_eV": {"count": 1, "mean": {"r²SCAN": 0.11, "PBEsol": 0.17, "RPBE": 0.16}, "methods'_agreement_beyond_0.05_eV": {"on_each_member's_sign": {"agree": 1, "disagree": 0}}}, "activation_over_the_host's_own_atom_eV": {"count": 1, "mean": {"r²SCAN": -0.92, "PBEsol": -0.88, "RPBE": -0.84}, "methods'_agreement_beyond_0.05_eV": {"on_each_member's_sign": {"agree": 1, "disagree": 0}}}}, "on_Ni_sites": {"substitution_energy_eV": {"count": 2, "mean": {"r²SCAN": 1.97, "PBEsol": 1.88, "RPBE": 1.79}, "r²SCAN's_range": [1.79, 2.15], "r²SCAN's_standard_error": 0.18, "methods'_agreement_beyond_0.05_eV": {"on_each_member's_sign": {"agree": 2, "disagree": 0}, "on_each_pair's_order": {"agree": 1, "disagree": 0}}}, "binding_to_the_vacancy_eV": null, "barrier_eV": null, "activation_over_the_host's_own_atom_eV": null}}, "hops": [{"hop": 1, "cell": 1, "between_sites_of": "Nb", "no_barrier": "From both sites the guest relaxed to within 1 Å of one place, so it makes no hop between them.", "no_binding": "The guest's places with and without the vacancy are 2.5 Å apart, so the difference between two sites would count as binding.", "doubts": ["At the start, the guest lies over 1 Å from its place in the hop of the host's own atom."], "substitution_energy_eV": {"r²SCAN": 0.5, "PBEsol": 0.36, "RPBE": 0.35}, "barrier_of_the_host's_own_atom_eV": {"r²SCAN": 0.83, "PBEsol": 0.89, "RPBE": 0.91}, "vacancy's_formation_energy_with_no_guest_eV": {"r²SCAN": 2.83, "PBEsol": 2.92, "RPBE": 2.54}, "in_r²SCAN": {"with_no_vacancy": {"distance_from_the_site_Å": 0.1, "neighbours": {"Nb": {"count": 8, "shortest_Å": 2.99, "mean_Å": 3.12}, "Ni": {"count": 8, "shortest_Å": 2.77, "mean_Å": 2.97}}, "charge_e": 1.46, "volume_Å³": 14.0, "moment_μB": 0.0}, "at_the_start": {"neighbours": {"Nb": {"count": 5, "shortest_Å": 3.03, "mean_Å": 3.39}, "Ni": {"count": 10, "shortest_Å": 2.65, "mean_Å": 2.9}}, "charge_e": 1.55, "volume_Å³": 14.7, "moment_μB": 0.0, "atoms_near": "Ni -0.85 -2.39 0.79; Ni 0.13 2.65 -0.07; Ni -0.06 -0.54 2.64; Ni 0.46 -2.33 -1.46; Ni 1.69 -1.74 1.49; Ni 0.57 1.53 -2.35; Ni -1.85 -1.65 -1.42; Ni 2.39 1.49 -0.71; Nb -2.07 1.18 -1.88; Ni -0.29 -0.63 -3.10; Nb 2.36 0.86 1.98; Nb 2.38 -0.80 -2.17; Nb -0.72 2.18 2.51; Ni 3.48 -0.53 0.22"}}}, {"hop": 2, "cell": 1, "between_sites_of": "Nb", "barrier_eV": {"r²SCAN": 0.11, "PBEsol": 0.17, "RPBE": 0.16}, "end_over_start_eV": {"r²SCAN": -0.1, "PBEsol": 0.01, "RPBE": -0.05}, "substitution_energy_eV": {"r²SCAN": 0.31, "PBEsol": 0.19, "RPBE": 0.15}, "binding_to_the_vacancy_eV": {"r²SCAN": 0.26, "PBEsol": 0.21, "RPBE": 0.22}, "activation_over_the_host's_own_atom_eV": {"r²SCAN": -0.92, "PBEsol": -0.88, "RPBE": -0.84}, "barrier_of_the_host's_own_atom_eV": {"r²SCAN": 0.77, "PBEsol": 0.83, "RPBE": 0.78}, "vacancy's_formation_energy_with_no_guest_eV": {"r²SCAN": 2.2, "PBEsol": 2.27, "RPBE": 2.02}, "log10_of_the_hop's_rate_per_s": {"100 °C": {"r²SCAN": 11.4, "PBEsol": 10.6, "RPBE": 10.8, "spread": 0.8}, "400 °C": {"r²SCAN": 12.3, "PBEsol": 11.9, "RPBE": 12.0, "spread": 0.4}}, "in_r²SCAN": {"with_no_vacancy": {"distance_from_the_site_Å": 0.1, "neighbours": {"Nb": {"count": 5, "shortest_Å": 2.93, "mean_Å": 3.1}, "Ni": {"count": 11, "shortest_Å": 2.59, "mean_Å": 2.88}}, "charge_e": 1.5, "volume_Å³": 13.3, "moment_μB": 0.0}, "at_the_start": {"neighbours": {"Nb": {"count": 5, "shortest_Å": 2.87, "mean_Å": 3.33}, "Ni": {"count": 11, "shortest_Å": 2.56, "mean_Å": 2.89}}, "charge_e": 1.53, "volume_Å³": 13.8, "moment_μB": 0.0, "atoms_near": "Ni 0.39 -1.90 -1.67; Ni 1.73 0.36 -1.99; Ni -0.90 -0.34 2.55; Ni 1.55 0.00 2.29; Ni 2.27 -1.61 -0.26; Ni -2.07 -1.26 -1.52; Nb -2.80 0.27 0.59; Ni 0.97 2.86 -0.04; Ni -1.81 -2.12 1.15; Ni -1.46 2.64 -0.21; Ni -0.43 0.04 -3.04; Nb 3.01 0.79 0.31; Nb -0.48 2.32 2.07; Ni -2.25 1.23 -2.02; Nb 0.23 2.55 -2.46"}, "at_the_top": {"neighbours": {"Nb": {"count": 5, "shortest_Å": 3.08, "mean_Å": 3.41}, "Ni": {"count": 10, "shortest_Å": 2.51, "mean_Å": 2.95}}, "charge_e": 1.56, "volume_Å³": 14.5, "moment_μB": 0.0, "atoms_near": "Ni 0.09 -1.13 -2.24; Ni -1.12 0.25 2.28; Ni 2.13 -1.01 -0.96; Ni -2.16 -1.52 0.81; Ni 1.37 1.02 2.20; Ni 1.39 1.06 -2.35; Ni -2.31 -0.55 -1.94; Nb -2.93 0.94 0.15; Nb 2.73 1.51 -0.18; Nb -0.62 2.82 1.55; Ni 0.69 -3.27 -0.73; Ni 3.17 -0.68 1.18; Ni 0.75 3.39 -0.54; Nb -1.68 -2.92 -1.26"}, "moving_most_across_the_top": "the guest", "at_the_end": {"neighbours": {"Nb": {"count": 7, "shortest_Å": 3.33, "mean_Å": 3.46}, "Ni": {"count": 10, "shortest_Å": 2.47, "mean_Å": 2.89}}, "charge_e": 1.58, "volume_Å³": 14.1, "moment_μB": 0.0}, "jump_Å": 1.99, "neighbours_left_behind": 6, "other_atoms_that_moved_over_1_Å": [], "band": [[0.0, 0.0], [0.2, 0.02], [0.5, 0.09], [0.9, 0.14], [1.4, 0.05], [1.8, -0.06], [2.0, -0.08]], "moved_with_spin": false, "rise_in_the_cell's_pressure_from_start_to_top_GPa": 0.31, "estimated_change_at_a_relaxed_volume_eV": {"barrier": 0.0}}}, {"hop": 3, "cell": 2, "between_sites_of": "Ni", "no_barrier": "From both sites the guest relaxed to within 1 Å of one place, so it makes no hop between them.", "no_binding": "The guest's places with and without the vacancy are 2.5 Å apart, so the difference between two sites would count as binding.", "doubts": ["At the start, the guest lies over 1 Å from its place in the hop of the host's own atom."], "substitution_energy_eV": {"r²SCAN": 1.79, "PBEsol": 1.7, "RPBE": 1.53}, "barrier_of_the_host's_own_atom_eV": {"r²SCAN": 0.36, "PBEsol": 0.36, "RPBE": 0.3}, "vacancy's_formation_energy_with_no_guest_eV": {"r²SCAN": 2.02, "PBEsol": 2.16, "RPBE": 1.91}, "in_r²SCAN": {"with_no_vacancy": {"distance_from_the_site_Å": 0.8, "neighbours": {"Nb": {"count": 6, "shortest_Å": 2.83, "mean_Å": 3.04}, "Ni": {"count": 11, "shortest_Å": 2.55, "mean_Å": 3.05}}, "charge_e": 1.44, "volume_Å³": 13.9, "moment_μB": 0.0}, "at_the_start": {"neighbours": {"Nb": {"count": 7, "shortest_Å": 2.85, "mean_Å": 3.15}, "Ni": {"count": 7, "shortest_Å": 2.48, "mean_Å": 2.8}}, "charge_e": 1.34, "volume_Å³": 13.9, "moment_μB": 0.0, "atoms_near": "Ni 0.88 2.09 1.00; Ni 1.64 1.63 -1.30; Ni 2.58 -0.01 0.80; Ni -0.06 -2.24 -1.75; Nb -2.51 -1.32 -0.31; Nb -1.54 -0.16 2.43; Ni -0.56 -2.80 0.63; Nb -0.29 0.22 -2.91; Ni 1.04 -1.62 2.24; Ni -1.60 1.97 -1.62; Nb 2.41 -0.75 -1.97; Nb 2.01 -2.59 0.02; Nb 0.87 0.73 3.17; Nb -3.00 1.83 0.49"}}}, {"hop": 4, "cell": 3, "between_sites_of": "Ni", "no_barrier": "From both sites the guest relaxed to within 1 Å of one place, so it makes no hop between them.", "no_binding": "The guest's places with and without the vacancy are 2.5 Å apart, so the difference between two sites would count as binding.", "doubts": ["At the start, the guest lies over 1 Å from its place in the hop of the host's own atom."], "substitution_energy_eV": {"r²SCAN": 2.15, "PBEsol": 2.06, "RPBE": 2.04}, "barrier_of_the_host's_own_atom_eV": {"r²SCAN": 0.3, "PBEsol": 0.25, "RPBE": 0.17}, "vacancy's_formation_energy_with_no_guest_eV": {"r²SCAN": 1.45, "PBEsol": 1.59, "RPBE": 1.39}, "in_r²SCAN": {"with_no_vacancy": {"distance_from_the_site_Å": 0.6, "neighbours": {"Nb": {"count": 9, "shortest_Å": 2.76, "mean_Å": 3.16}, "Ni": {"count": 6, "shortest_Å": 2.54, "mean_Å": 2.84}}, "charge_e": 1.29, "volume_Å³": 13.8, "moment_μB": 0.0}, "at_the_start": {"neighbours": {"Nb": {"count": 9, "shortest_Å": 2.72, "mean_Å": 3.44}, "Ni": {"count": 7, "shortest_Å": 2.52, "mean_Å": 2.77}}, "charge_e": 1.34, "volume_Å³": 14.1, "moment_μB": 0.0, "atoms_near": "Ni -1.30 1.24 -1.76; Ni -0.96 -1.35 -1.98; Nb 1.91 0.32 1.91; Ni -0.41 1.71 2.08; Ni 0.62 -2.25 1.50; Nb 1.36 0.10 -2.42; Ni -2.66 -0.88 -0.08; Ni -2.42 1.51 0.75; Ni 2.15 2.18 -0.12; Nb -1.25 -0.76 2.70; Nb -1.25 -3.04 0.01"}}}], "run_times": ["r²SCAN relaxations and elastic bands in our DFT code, for a hop into a vacancy, 4 runs (99 atoms): 28 to 43 s each on one H200.", "searches for lower electronic states, and single points in r²SCAN, PBEsol and RPBE, in our DFT code, 7 runs (99 to 100 atoms): 40 to 126 s each on one H200.", "a search for paths on the learned potential PET-MAD-S 1.6, 4 runs (99 atoms): 54 to 429 s each on 4 vCPUs (Intel Xeon).", "r²SCAN relaxations and elastic bands in our DFT code, for a hop into a vacancy, 4 runs (99 atoms): 17 to 25 s each on one H100.", "searches for lower electronic states, and single points in r²SCAN, PBEsol and RPBE, in our DFT code, 8 runs (99 to 100 atoms): 40 to 117 s each on one H100.", "r²SCAN relaxations in our DFT code, of a guest on the host's site, 4 runs (100 atoms): 183 to 368 s each on 8 vCPUs (AMD EPYC 9755).", "r²SCAN relaxation of an element's crystal in our DFT code, 3 runs (1 to 2 atoms): 7 to 22 s each on 8 vCPUs (AMD EPYC).", "PBEsol relaxation of an element's crystal in our DFT code, 3 runs (1 to 2 atoms): 7 to 14 s each on 8 vCPUs (AMD EPYC).", "RPBE relaxation of an element's crystal in our DFT code, 3 runs (1 to 2 atoms): 6 to 13 s each on 8 vCPUs (AMD EPYC)."]}